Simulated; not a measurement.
{"material": "amorphous Ta₀.₇Y₀.₃O₂.₂ on Ge", "family": "amorphous insulators on silicon, germanium and other cubic channels", "design": {"channel": "Ge", "host": "Ta", "guest": "Y", "share": 0.3, "nitrogen": 0}, "what": "one cell of amorphous Ta₀.₇Y₀.₃O₂.₂", "formula": "Ta21Y9O66", "method": "Quenched from the melt with the learned potential PET-MAD, which also gave the vibrations, and relaxed with its cell in r²SCAN (our DFT code). The gap with vibrations is from one snapshot, so its difference from the gap at rest is noisy. A gap is at Γ. It passes over one filled level for every 20 anions, and up to as many empty ones that are spread over fewer than ten atoms. The optical permittivity is from r²SCAN in VASP.", "check_against_measurements": {"summary": "This method failed its check, against internal photoemission from one group on 12 channels and photoemission from seven groups on silicon. Between channels, a change in the insulator's conduction edge over the channel's valence edge was 0.68 eV off (root mean square), where 0.5 was allowed and predicting no change gives 0.70. A change of insulator was 0.69 eV off for electrons, against 0.64, and 0.87 for holes, against 0.92. Without silica, both were about twice as far off as predicting no change. Against internal photoemission, the conduction edges of insulators other than silica lay 0.5 eV too low on silicon, on average, and 0.5 eV too high on germanium. Barriers for holes were 0.7 eV too high on average, and Al₂O₃'s and HfO₂'s on silicon 0.9 to 2.3 eV too high. Nine of the alloy channels weren't compared, SiGe among them. The channel's gap, which the barrier for electrons subtracts, is unchecked, as are the density, the permittivity and the bonds.", "properties": {}}, "caveats": ["By our own rule, a cell is partly crystallised if its cations' strongest Bragg peak is over half a perfect crystal's. Glassy ones have 0.15 to 0.4 of it, and some lie between.", "The hybrid's gaps of these glasses can miss those of real films by about 2 eV either way. Silica's is 9.9 eV against a measured 8.9 (Afanas'ev and Stesmans, 2000)."], "quench_ps": 14.1, "partly_crystallised": false, "density_g_cm3": 6.827, "optical_permittivity_zz": 3.889, "gap_ev": {"r2scan": 4.089, "hse06": 5.172, "dielectric_dependent_pbe0": 6.008, "dielectric_dependent_pbe0_with_vibrations": 5.793}, "cations": {"Ta": {"anions_around": 5.571, "median_bond_angstrom": 1.965}, "Y": {"anions_around": 7.333, "median_bond_angstrom": 2.359}}, "largest_force_left_ev_angstrom": 0.038, "structure_from_learned_potential": {"lattice_angstrom": [[11.127, 0.0, 0.0], [0.0, 11.127, 0.0], [0.0, 0.0, 11.127]], "sites_fractional": [["Ta", 0.9518, 0.5462, 0.5049], ["O", 0.2227, 0.8802, 0.5875], ["O", 0.7373, 0.348, 0.4657], ["O", 0.2083, 0.5536, 0.0479], ["Ta", 0.1514, 0.0249, 0.2352], ["Y", 0.6289, 0.4819, 0.3576], ["Y", 0.5472, 0.3105, 0.8715], ["Ta", 0.6259, 0.0261, 0.9875], ["O", 0.4294, 0.1089, 0.647], ["O", 0.9876, 0.3763, 0.3952], ["O", 0.6663, 0.6448, 0.2327], ["Ta", 0.0958, 0.6559, 0.1342], ["O", 0.0983, 0.835, 0.1851], ["O", 0.5574, 0.0618, 0.1523], ["O", 0.196, 0.283, 0.8304], ["Y", 0.3447, 0.2755, 0.394], ["Ta", 0.2935, 0.2066, 0.7006], ["O", 0.6561, 0.0289, 0.6168], ["Ta", 0.6921, 0.7327, 0.5837], ["O", 0.045, 0.9837, 0.3616], ["O", 0.7095, 0.7902, 0.4227], ["O", 0.379, 0.6208, 0.6966], ["O", 0.318, 0.7105, 0.4746], ["O", 0.6918, 0.254, 0.7034], ["O", 0.4986, 0.8365, 0.2512], ["Ta", 0.5257, 0.9816, 0.7207], ["O", 0.1511, 0.7709, 0.7771], ["O", 0.5046, 0.3112, 0.2559], ["Y", 0.6178, 0.1855, 0.513], ["Ta", 0.8178, 0.7177, 0.2912], ["Ta", 0.6315, 0.2282, 0.1949], ["O", 0.6353, 0.7131, 0.7527], ["O", 0.5065, 0.3492, 0.5086], ["O", 0.3191, 0.4681, 0.5265], ["Ta", 0.1182, 0.9294, 0.7204], ["Ta", 0.0782, 0.3433, 0.24], ["O", 0.059, 0.0476, 0.0912], ["Ta", 0.2925, 0.5613, 0.3806], ["O", 0.3124, 0.0327, 0.1437], ["O", 0.4604, 0.1032, 0.3816], ["Ta", 0.0363, 0.6461, 0.8135], ["O", 0.5814, 0.481, 0.7682], ["O", 0.8645, 0.1456, 0.4912], ["O", 0.9436, 0.7519, 0.4182], ["O", 0.2289, 0.4104, 0.3058], ["O", 0.182, 0.1883, 0.2842], ["Y", 0.8302, 0.0026, 0.7547], ["O", 0.204, 0.0674, 0.7764], ["O", 0.5168, 0.8368, 0.5896], ["O", 0.0349, 0.4953, 0.184], ["O", 0.5161, 0.1031, 0.8654], ["O", 0.5664, 0.5848, 0.5354], ["Y", 0.1392, 0.7992, 0.4057], ["O", 0.3854, 0.381, 0.9649], ["Y", 0.0761, 0.1478, 0.924], ["Ta", 0.4668, 0.4794, 0.6237], ["O", 0.2294, 0.231, 0.5565], ["O", 0.4059, 0.3346, 0.7259], ["O", 0.4159, 0.6632, 0.0817], ["O", 0.7099, 0.1425, 0.3254], ["O", 0.2131, 0.6643, 0.263], ["O", 0.0545, 0.7228, 0.9788], ["O", 0.932, 0.4079, 0.6191], ["O", 0.1047, 0.5807, 0.4469], ["O", 0.0037, 0.9578, 0.8589], ["Ta", 0.7054, 0.5939, 0.8437], ["O", 0.8289, 0.8832, 0.2414], ["Ta", 0.3629, 0.774, 0.6316], ["Ta", 0.424, 0.9857, 0.262], ["Ta", 0.8397, 0.325, 0.7317], ["O", 0.655, 0.9401, 0.8266], ["Ta", 0.2241, 0.4131, 0.9573], ["O", 0.9228, 0.1957, 0.8013], ["O", 0.8665, 0.6586, 0.8495], ["O", 0.8023, 0.85, 0.6313], ["Y", 0.8647, 0.9466, 0.4457], ["O", 0.6484, 0.2205, 0.0211], ["O", 0.1122, 0.5014, 0.8437], ["Y", 0.9409, 0.8847, 0.0656], ["O", 0.0093, 0.6354, 0.6484], ["O", 0.6483, 0.6252, 0.9924], ["O", 0.9943, 0.9691, 0.62], ["O", 0.3877, 0.8848, 0.766], ["O", 0.5777, 0.8687, 0.0266], ["O", 0.4417, 0.5418, 0.3199], ["Ta", 0.5516, 0.7261, 0.1201], ["O", 0.7428, 0.351, 0.2326], ["O", 0.7937, 0.6025, 0.5952], ["Ta", 0.8505, 0.2633, 0.3721], ["O", 0.793, 0.4287, 0.8524], ["O", 0.2749, 0.9361, 0.3389], ["O", 0.1343, 0.308, 0.0599], ["O", 0.9183, 0.6867, 0.1552], ["O", 0.9495, 0.2299, 0.2272], ["O", 0.7931, 0.0177, 0.9865], ["O", 0.8336, 0.5581, 0.3739]]}, "structure_after_r2scan": {"lattice_angstrom": [[10.822, -0.082, 0.071], [-0.082, 11.339, -0.202], [0.071, -0.202, 11.214]], "sites_fractional": [["Ta", 0.9478, 0.5248, 0.5058], ["O", 0.215, 0.8829, 0.5776], ["O", 0.7395, 0.3551, 0.4626], ["O", 0.2159, 0.5447, 0.0563], ["Ta", 0.1466, 0.0315, 0.2357], ["Y", 0.6312, 0.4857, 0.3552], ["Y", 0.5558, 0.3093, 0.8653], ["Ta", 0.6209, 0.0269, 0.9821], ["O", 0.4287, 0.1175, 0.6463], ["O", 0.9872, 0.3745, 0.3954], ["O", 0.6618, 0.6474, 0.2351], ["Ta", 0.1018, 0.6552, 0.1345], ["O", 0.1019, 0.8335, 0.1844], ["O", 0.5549, 0.0682, 0.1468], ["O", 0.1909, 0.2815, 0.8364], ["Y", 0.3399, 0.2817, 0.3972], ["Ta", 0.2886, 0.2122, 0.6997], ["O", 0.6494, 0.0213, 0.6017], ["Ta", 0.6922, 0.7265, 0.5889], ["O", 0.0356, 0.9927, 0.3586], ["O", 0.7086, 0.7867, 0.4324], ["O", 0.3755, 0.6185, 0.7021], ["O", 0.3122, 0.7086, 0.4845], ["O", 0.6905, 0.2484, 0.7014], ["O", 0.5045, 0.8493, 0.2524], ["Ta", 0.5187, 0.985, 0.7125], ["O", 0.1693, 0.7657, 0.7579], ["O", 0.4947, 0.3161, 0.2507], ["Y", 0.6166, 0.1851, 0.5116], ["Ta", 0.8189, 0.7224, 0.2909], ["Ta", 0.6257, 0.2357, 0.1879], ["O", 0.648, 0.7077, 0.7606], ["O", 0.5058, 0.3497, 0.5114], ["O", 0.3145, 0.4694, 0.5256], ["Ta", 0.1261, 0.9322, 0.7187], ["Ta", 0.0793, 0.347, 0.2328], ["O", 0.0536, 0.0415, 0.0918], ["Ta", 0.288, 0.5627, 0.3851], ["O", 0.3108, 0.0323, 0.1422], ["O", 0.4581, 0.1117, 0.3809], ["Ta", 0.0574, 0.6401, 0.8104], ["O", 0.5841, 0.4817, 0.7665], ["O", 0.8504, 0.1481, 0.4853], ["O", 0.9437, 0.7778, 0.4049], ["O", 0.2288, 0.4124, 0.3065], ["O", 0.1808, 0.1928, 0.2825], ["Y", 0.835, 0.9912, 0.7689], ["O", 0.1994, 0.0755, 0.7752], ["O", 0.5131, 0.823, 0.6108], ["O", 0.0353, 0.4945, 0.1851], ["O", 0.5135, 0.1042, 0.862], ["O", 0.5693, 0.5821, 0.5399], ["Y", 0.1421, 0.8083, 0.3974], ["O", 0.3979, 0.3785, 0.9695], ["Y", 0.0756, 0.1454, 0.932], ["Ta", 0.4649, 0.4793, 0.6266], ["O", 0.2222, 0.2351, 0.5587], ["O", 0.4008, 0.3417, 0.7281], ["O", 0.4172, 0.6724, 0.0884], ["O", 0.7009, 0.1522, 0.316], ["O", 0.2149, 0.6653, 0.2674], ["O", 0.0762, 0.717, 0.9778], ["O", 0.9313, 0.3903, 0.6227], ["O", 0.0928, 0.5847, 0.4428], ["O", 0.0101, 0.9402, 0.86], ["Ta", 0.7139, 0.5905, 0.8465], ["O", 0.809, 0.8717, 0.2214], ["Ta", 0.3458, 0.7672, 0.6436], ["Ta", 0.4254, 0.9937, 0.26], ["Ta", 0.8439, 0.3125, 0.7381], ["O", 0.6439, 0.9401, 0.8191], ["Ta", 0.2339, 0.4102, 0.9592], ["O", 0.9224, 0.1848, 0.8088], ["O", 0.8827, 0.6481, 0.8526], ["O", 0.8049, 0.8466, 0.6377], ["Y", 0.8585, 0.9484, 0.4634], ["O", 0.6494, 0.22, 0.0161], ["O", 0.1391, 0.5039, 0.8434], ["Y", 0.9442, 0.8731, 0.0629], ["O", 0.0201, 0.6031, 0.6536], ["O", 0.6566, 0.6329, 0.9942], ["O", 0.9955, 0.9793, 0.6287], ["O", 0.3642, 0.904, 0.7574], ["O", 0.5752, 0.8728, 0.024], ["O", 0.4414, 0.5459, 0.3249], ["Ta", 0.558, 0.7354, 0.1219], ["O", 0.7417, 0.3549, 0.2311], ["O", 0.8011, 0.6016, 0.5958], ["Ta", 0.8457, 0.2611, 0.3672], ["O", 0.7896, 0.4189, 0.8559], ["O", 0.2719, 0.9476, 0.3379], ["O", 0.1374, 0.3066, 0.0611], ["O", 0.9224, 0.6814, 0.1535], ["O", 0.9467, 0.2334, 0.2211], ["O", 0.7932, 0.0133, 0.9775], ["O", 0.8363, 0.5653, 0.376]]}, "run_times": ["r²SCAN and HSE06 on the channel's crystal in our DFT code (8 atoms): 44 s on 16 vCPUs (Intel Xeon).", "melt, quench and vibrations of the glass with PET-MAD, 6 runs (96 atoms): 1,650 to 1,811 s each on 4 vCPUs (AMD EPYC).", "r²SCAN relaxation of the glass in our DFT code, 6 runs (96 atoms): 253 to 549 s each on 16 vCPUs (AMD EPYC, Intel Xeon).", "levels of the glass in our DFT code, once with HSE06 and twice with dielectric-dependent PBE0, 6 runs (96 atoms): 205 to 773 s each on 16 vCPUs (AMD EPYC, Intel Xeon).", "melt and quench of the insulator on the channel with PET-MAD, 10 runs (232 atoms): 1,030 to 1,178 s each on 16 vCPUs (AMD EPYC).", "r²SCAN relaxation of the stack in our DFT code, 10 runs (232 atoms): 278 to 1,105 s each on 16 vCPUs (AMD EPYC, Intel Xeon)."]}